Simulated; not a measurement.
{"molecule": "SbMe2(NHtBu)", "what": "The cross section and rate for the ionisation of (tert-butylamido)dimethylantimony by electrons, with its polarisability, in the gas", "formula": "C6H16NSb", "ligands": {"Me": "methyl", "NHtBu": "tert-butylamido"}, "about": "Each species is calculated as one molecule in vacuum, in its lowest form found. Molecules are chosen to fill series, and some have never been made.", "series": ["The ions of MMe2(NHtBu), in the gas", "The ions of Sb(NHtBu)X2, in the gas", "The ions of SbMe2X, in the gas"], "method": {"structure": "The lowest form found of the neutral, a singlet, from starts that the learned potential OrbMol-v2 proposed. It was relaxed in ωB97X-D3(BJ), in PySCF.", "cross_section": "The binary-encounter-Bethe (BEB) model of Kim and Rudd (Phys. Rev. A 50, 3954), a formula with no fitted constant, on the binding and kinetic energies of Hartree–Fock orbitals from PySCF 2.15.1. Those are in def2-TZVP. The level with the largest share (88%) of the orbital that ωB97X-D3(BJ)'s ion lacks is moved to ωB97M-V's vertical ionisation energy, as is any that lies above that, and the others keep Hartree–Fock's energies, which are often too deep. The rates depend strongly on those levels, so they're rougher than the peak. It's the total over all the ions that a collision gives, but leaves out excitation followed by autoionisation. Orbitals of like energies are listed together. Atoms beyond Ne have that basis uncontracted, and SBKJC core potentials, after Huo and Kim (Chem. Phys. Lett. 319, 576). Ionisation from those cores is left out.", "on_G₀W₀'s_levels": "The same sum, on ωB97X-D3(BJ)'s orbitals in that basis, with their binding energies from PySCF's G₀W₀ (density-fitted, by analytic continuation), and with no level moved. Each estimates a band of the photoelectron spectrum, without spin–orbit coupling, though beyond about 20 eV a real band often breaks up into satellites. Levels that DFT puts deeper than 40 eV only keep DFT's energies, and are marked so. A level's make-up is Löwdin's, in the free atoms' orbitals.", "dipole_and_polarisability": "ωB97M-V without its VV10 term, in PySCF, with all electrons in x2c-TZVPPall and diffuse functions. The polarisability is the electronic part alone, from the dipole in small static fields."}, "checks_against_measurements": ["On 13 measured peak cross sections of main-group molecules (etchants, CO2 and halides of Si, Ga, Ge and Sn), BEB on Hartree–Fock's levels is off by a mean of 1.54 Å² (20.6%), and it misses the limits that were set beforehand (20% in values, 50% in their differences, and 85% of those with the right sign). Its mean signed error is -9.8%, and its largest is 3.71 Å². Its differences between related molecules are 38% off, and 10 of the 11 that are clearly not zero have the right sign. On those 13, BEB on G₀W₀'s levels is off by 22.7%, and misses the limits too. On 7 more (alcohols, oxides of nitrogen and C2H2), which are too few to judge, the two are off by 12.5% and 20.6%, or 16.1% and 19.5% with a rough value for SiMe4.", "The rates, and the cross sections away from the peak, aren't checked.", "On 240 measured photoelectron bands up to 20 eV, of 50 small closed-shell molecules with no metal (matched in order), G₀W₀ is off by a mean of 0.24 eV (1.6%) and at most 1.0 eV, which passes the limit of 3% that was set beforehand. On 58 measured first bands of closed shells, many with heavy atoms, G₀W₀ is off by a mean of 0.15 eV (1.3%) and at most 0.5 eV, which passes the limit of 3% that was set beforehand. Radicals' aren't checked.", "On 16 measured polarisabilities (of hydrides, halides, three metallocenes and OsO4), ωB97M-V is off by a mean of 0.31 Å³ (3.6%), which passes the limit of 6% that was set beforehand, as do its trends. It had no case like this one, so this counts as unchecked."], "vertical_ionisation_energy_eV": {"ωB97M-V": 8.19, "PBE0-D3(BJ)": 7.97, "r²SCAN-D4": 7.87, "B2GP-PLYP-D3(BJ)": 8.19, "CCSD(T)": 8.29}, "Hartree–Fock_orbitals_[binding_eV,kinetic_eV,electrons]": [[8.8, 18.1, 2], [9.7, 41.1, 2, "moved to the ionisation energy"], [11.3, 28.3, 2], [12.0, 35.0, 2], [12.9, 33.7, 4], [13.9, 30.0, 4], [14.7, 26.6, 6], [15.2, 25.1, 6], [16.2, 25.9, 4], [17.2, 28.2, 2], [18.5, 22.3, 2], [20.3, 35.7, 2], [25.1, 34.1, 6], [25.8, 30.7, 2], [27.7, 39.5, 2], [31.9, 42.2, 2], [305.3, 435.9, 12], [422.4, 601.9, 2]], "BEB_cross_section_Å²": {"10 eV": 0.641, "12 eV": 1.56, "15 eV": 3.62, "20 eV": 8.86, "30 eV": 16.4, "50 eV": 22.4, "70 eV": 23.5, "100 eV": 22.6, "200 eV": 17.6, "500 eV": 10.2, "1000 eV": 6.13}, "its_peak": {"eV": 71, "Å²": 23.5}, "BEB_rate_coefficient_for_Maxwellian_electrons_m³_per_s": {"kT = 2 eV": {"value": 8.6e-16, "with_the_methods'_highest_and_lowest_ionisation_energies": [8.4e-16, 9.4e-16]}, "kT = 3 eV": {"value": 5.8e-15, "with_the_methods'_highest_and_lowest_ionisation_energies": [5.7e-15, 6.1e-15]}, "kT = 5 eV": {"value": 3.4e-14, "with_the_methods'_highest_and_lowest_ionisation_energies": [3.3e-14, 3.5e-14]}, "kT = 10 eV": {"value": 1.7e-13, "with_the_methods'_highest_and_lowest_ionisation_energies": [1.7e-13, 1.7e-13]}}, "on_G₀W₀'s_levels": {"G₀W₀_levels_[binding_eV,kinetic_eV,electrons,make-up]": [[8.6, 26.7, 2, "39% Sb 5p, 26% N 2p"], [8.6, 36.5, 2, "46% N 2p, 23% C 2p"], [10.6, 28.8, 2, "58% C 2p, 22% Sb 5p"], [11.2, 34.9, 2, "55% C 2p"], [12.0, 34.3, 4, "60% C 2p, 25% H 1s"], [13.0, 29.2, 2, "56% C 2p, 42% H 1s"], [13.0, 32.6, 2, "47% C 2p, 35% H 1s"], [13.8, 27.2, 6, "59% C 2p, 36% H 1s"], [14.2, 25.5, 6, "56% C 2p, 34% H 1s"], [15.0, 26.6, 4, "64% C 2p, 24% H 1s"], [15.8, 28.9, 2, "56% C 2p, 22% H 1s"], [16.8, 23.9, 2, "28% Sb 5s, 25% C 2p"], [18.2, 35.1, 2, "25% C 2p, 24% H 1s"], [22.1, 34.9, 6, "49% C 2s, 35% H 1s"], [22.5, 31.5, 2, "47% C 2s, 34% H 1s"], [23.9, 39.3, 2, "35% C 2s, 21% H 1s"], [27.0, 42.4, 2, "34% C 2s, 33% N 2s"], [279.4, 435.5, 12, "99% C 1s", "DFT's"], [391.3, 601.4, 2, "100% N 1s", "DFT's"]], "BEB_cross_section_Å²": {"10 eV": 0.56, "12 eV": 1.59, "15 eV": 4.35, "20 eV": 10.4, "30 eV": 18.8, "50 eV": 25.1, "70 eV": 26.0, "100 eV": 24.9, "200 eV": 19.3, "500 eV": 11.1, "1000 eV": 6.65}, "its_peak": {"eV": 68, "Å²": 26.0}, "BEB_rate_coefficient_for_Maxwellian_electrons_m³_per_s": {"kT = 2 eV": 9e-16, "kT = 3 eV": 6.4e-15, "kT = 5 eV": 3.9e-14, "kT = 10 eV": 1.9e-13}, "agreement": "Its first level, at 8.55 eV, is 4% above ωB97M-V's vertical ionisation energy without its spin–orbit shift. Its peak is 11% above that on Hartree–Fock's levels, and its rate at kT = 3 eV is 12% above theirs."}, "in_ωB97M-V": {"dipole_moment_D": 0.86, "mean_polarisability_Å³": 19.2}, "atoms_in_ωB97X-D3(BJ)_Å": "Sb 0.000 0.000 0.000; C -1.744 1.032 -0.708; H -2.627 0.380 -0.627; H -1.915 1.936 -0.103; H -1.615 1.333 -1.758; C -0.920 -0.564 1.841; H -1.882 -1.059 1.643; H -0.267 -1.259 2.387; H -1.096 0.326 2.464; C -0.251 -3.561 -2.521; C 0.262 -2.167 -2.135; C 1.783 -2.219 -1.949; C -0.092 -1.163 -3.246; N -0.356 -1.810 -0.847; H -0.010 -4.288 -1.732; H 0.201 -3.902 -3.466; H -1.346 -3.549 -2.656; H 2.183 -1.233 -1.662; H 2.280 -2.524 -2.883; H 2.044 -2.937 -1.157; H -1.185 -1.084 -3.363; H 0.297 -0.160 -3.003; H 0.338 -1.461 -4.216; H -1.351 -2.008 -0.871", "run_times": ["ωB97X-D3(BJ) relaxations of a neutral species, with its vibrations, and its single points in four functionals and with spin–orbit coupling, and its ions at that structure, its Hartree–Fock orbitals and its dipole in small fields, in PySCF (24 atoms): 1,215 s on 8 vCPUs (Intel Xeon).", "ωB97X-D3(BJ) single points of a neutral and its cation, with the neutral's Hartree–Fock orbitals and G0W0 levels, in PySCF (24 atoms): 194 s on 8 vCPUs (Intel Xeon)."]}